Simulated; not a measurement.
{"formula": "La3AgGeSe7", "space_group": "P6_3", "property": "spin–orbit splittings at the band edges", "method": {"name": "r²SCAN with spin–orbit coupling", "program": "dft", "known_error": "In our tests on 11 semiconductors with no atom heavier than tellurium, r²SCAN's split-off energies were typically 5% under the measured ones (in Carrier and Wei, arXiv:cond-mat/0403409), while its gaps are usually too narrow, and its spin splittings have had only one test against measurement (Sakano et al., arXiv:1205.3005)."}, "notes": ["The bands, and so the gap, were made self-consistent with spin–orbit coupling, with no atom moved.", "Coordinates of k are in the reciprocal axes of the conventional cell.", "The remaining notes are on the crystal's structure and ground state.", "r²SCAN+rVV10 puts Cu's and Ag's filled d levels too high, so such a compound's gap is typically 0.6 to 1.1 eV too narrow, and can close."], "values": {"r²SCAN_gap_without_the_coupling_eV": 1.73, "r²SCAN_gap_with_the_coupling_eV": 1.61, "valence_top_at": "near k = (0, 0, 0.12)", "conduction_bottom_at": "near k = (0, 0, 0.34)", "valence_spin_splitting_meV": 140, "conduction_spin_splitting_meV": 4}, "structure": {"cell": {"a": 10.834, "c": 6.123}, "sites": [["Ag", "2a", 0, 0, 0], ["La", "6c", 0.1283, 0.3578, 0.4533], ["Ge", "2b", "1/3", "2/3", 0.8664], ["Se", "2b", "1/3", "2/3", 0.246], ["Se", "6c", 0.0961, 0.268, 0.9687], ["Se", "6c", 0.1035, 0.5829, 0.7132]], "relaxed_in": "r²SCAN+rVV10", "starting_structure": "a guess, made by putting other elements into another crystal's structure, and relaxing or resizing it with learned potentials"}, "ground_state": {"method": "r²SCAN+rVV10", "program": "dft", "energy_above_hull_meV_per_atom": 0, "magnetic_order": "none"}, "notes_on_the_results": {"notes": ["Without the coupling, neither edge is a threefold level that lies clear of the other bands, so no split-off energy is given.", "Spins at the valence edge: the band's two branches lie 136 meV apart. The edge lies 0.128 Å⁻¹ from Γ, where time reversal makes them meet, and 37 meV higher than the band there. At Γ the level is fourfold, or nearly, so no one linear coefficient describes it. In the directions that were tried, a step of 0.004 Å⁻¹ parts the two levels nearest the gap as an α of up to 0.19 eV Å would, which doesn't count.", "Spins at the conduction edge: the band's two branches lie 3.6 meV apart. The edge lies 0.160 Å⁻¹ from A, where time reversal makes them meet, and 219 meV lower than the band there. That is more than the splitting, so the edge has been moved by something else, and no linear coefficient describes it."]}, "run_times": {"this_property": ["r²SCAN single point (24 atoms, 36 k-points): 39 s on 4 vCPUs (AMD EPYC).", "r²SCAN single point (24 atoms, 96 k-points): 18 s on 16 vCPUs (AMD EPYC).", "r²SCAN single point with band energies, 2 runs (24 atoms, 36 k-points): 26 s (bands at 38 k-points) and 42 s (bands at 37 k-points) on 16 vCPUs (AMD EPYC).", "r²SCAN single point with band energies (24 atoms, 36 k-points, bands at 6 k-points): 49 s on 4 vCPUs (AMD EPYC).", "r²SCAN+SOC single point with band energies (24 atoms, 36 k-points, with a search for the band edges over many further k-points): 3.8 min on 16 vCPUs (AMD EPYC).", "Together these used 89 vCPU-minutes."]}}